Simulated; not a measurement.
{"film": "amorphous InGaZnO₄ of low density (4.75 g/cm³)", "defect": "one H in an oxygen vacancy", "method": "Plane-wave PAW DFT in VASP 6.6.1, with the potentials In_d, Ga_d_GW, Zn, O and H, at 450 eV, in a periodic amorphous cell of about 72 metal atoms, made self-consistent at the one k-point (¼, ¼, ¼). Each run begins with a rough one in PBEsol, which in a charged cell gives a BRMIX warning, as it starts from neutral atoms. Every run is a single point at a structure that r²SCAN relaxed in our DFT code, in a cell that a learned potential had quenched. A defect's structure is a minimum from a search about one site. It needn't be the lowest there, nor its charge the stable one. The cell has one defect for about 100 O, and a uniform background cancels any charge. Its O are matched to the perfect film's by the least movement, which also names any vacant site, and a distance from the defect is from the nearest of that site and its H. r²SCAN and LAK are meta-GGAs, and HSE06 is a screened hybrid. A hyperfine coupling, as ESR or ENDOR sees it, is between the cell's one unpaired electron and a nucleus, with the atoms at rest, scalar relativity and no spin–orbit coupling. It has an isotropic (Fermi contact) part and a dipolar one, and its principal values include both. The core's polarisation is included for O, and left out for the metals. The nuclear g-factors are 5.586 for ¹H, −0.758 for ¹⁷O, 1.231 for ¹¹⁵In, 1.344 for ⁶⁹Ga and 0.350 for ⁶⁷Zn, from PySCF's table. An atom's spin is that within its own sphere, so the atoms' spins add up to less than one, and H's small sphere holds only about 37% of a neutral H atom's. The spread is the share of the atoms over which the spin lies, by the participation ratio of their spins' sizes. The pattern's standard deviation is that in field of all the ESR lines together, resolved splittings included, from the couplings of all the cell's In, Ga and H, taken as those isotopes, over all directions, at a g of 2 and in a much greater field. It isn't one line's width, and where one nucleus gives most of it, ESR may see separate lines. In, Ga and Zn count as bonded to O within 2.65, 2.35 and 2.5 Å, and to H within 2.45, 2.2 and 2.25, and H to O within 1.3.", "film's_making": "The film is modelled by 8 cubic, periodic and stoichiometric cells of 168 atoms, with no surface and no hydrogen of their own. A learned potential cooled each from a melt, at 10 K/ps from 1,900 to 700 K, in a swollen box that it then released, which left it less dense, with wider voids. r²SCAN relaxed the cells to zero pressure, though a cube keeps a shear stress of about 1 GPa, and aged them: it put a vacancy (neutral, and +2) or a proton at each O, or a hydride beside each metal atom, relaxed, undid that and relaxed again, and kept any form that was over 0.04 eV lower with no O–O or metal–metal bond. A wider search can still find lower ones. A sputtered or ALD film isn't made so, and its structure may differ.", "known_errors": "Such a form is almost never the stable one, and many sites have none. Of about 2,100, 99% lay over the mean of the two neighbouring charges in HSE06, and a neutral H atom by 1.7 to 3.2 eV. In eight small radicals in r²SCAN, each element's largest principal values were on average within 3% of those of PySCF with all electrons. In another, whose spin lies in a p orbital of O, r²SCAN's isotropic part there was 50% too large, and HSE06's 4%. At a Zn with spin in its d shell, the core's term that is left out can exceed the isotropic coupling. In six defects' cells in r²SCAN, four k-points moved the largest isotropic coupling by at most 3%, though in three the gap closed, so a larger cell, which wasn't tried, might not hold the electron so. LAK's and HSE06's values are at r²SCAN's structure, and would differ at their own. No second code has repeated a film.", "lab_check": "Against the largest principal values at ten nuclei, of interstitial Zn in ZnSe, H in CaF₂, muonium in MgO and the radicals ZnH, GaO and InO, HSE06's median miss was 5%, with eight within 30%, which passes our bars of 15% and three quarters. r²SCAN's was 5%, and LAK's 6%. But the only Ga and In among them, in GaO and InO, were 46 and 68% too small in HSE06, 30 and 44% in r²SCAN, and 10 and 12% in LAK. We found no measured coupling of a vacancy, or in a film.", "series": "Hyperfine couplings: single H atoms in oxygen vacancies in amorphous InGaZnO₄ of low density (4.75 g/cm³)", "cell": {"name": "cell 2, site 135", "atoms_with_no_defect": "In24 Ga24 Zn24 O96", "side_Å": 13.91, "film's_density_g/cm³": 4.75}, "charge": "0", "hydrogen_is": "H on metal", "metals_about_the_vacant_site_in_the_perfect_film": "GaZn2", "atoms_within_4_Å_of_the_defect_or_described_below,_by_their_numbers_in_this_cell,_xyz_in_Å": "the vacant site: 0.18 0.36 0.22; H 167: 0.00 0.00 0.00; Ga 38: -0.09 0.51 -1.47; Zn 55: 2.53 1.66 0.88; O 75: -1.68 -0.28 -2.18; Zn 59: -2.22 0.38 1.68; O 79: 1.30 2.95 0.20; O 80: -0.59 2.30 -1.83; O 99: 1.51 0.91 -2.39; In 9: -0.79 3.21 0.08; O 138: -1.83 2.23 1.67; O 120: -2.99 -0.97 0.68; Ga 47: -2.71 -1.44 -1.17; O 147: 3.42 0.38 -0.33; O 88: 2.79 0.47 2.44; In 10: 3.04 -1.74 -0.25; O 130: -1.96 -3.02 -0.66; O 90: -1.70 0.07 3.47; Ga 25: 1.00 2.72 -2.76; O 162: -0.76 -2.73 2.74; Ga 37: 3.39 0.82 -2.10; Ga 46: 5.04 -1.92 -3.03; Zn 68: 6.33 -2.61 1.22; O 94: 4.45 -2.26 1.14", "electrons": "one more than O²⁻, OH⁻, H⁻ and H₂ need", "spin's_spread": {"r²SCAN": 0.018, "LAK": 0.019, "HSE06": 0.016}, "atom_with_the_most_spin_in_its_sphere": {"r²SCAN": "In 10", "LAK": "In 10", "HSE06": "In 10"}, "nuclei,_which_are_any_H_and_the_atoms_with_the_most_spin_or_contact_density": [{"nucleus": "¹H of atom 167", "neighbours_(and_how_many_O_each_metal_has)": "Ga at 1.56 Å (3 O); nearest O at 2.77 and 2.97 Å", "spin_in_s,_p_and_d": {"r²SCAN": "0.004 0.000 0.000", "LAK": "0.005 0.000 0.000", "HSE06": "0.003 0.000 0.000"}, "isotropic_coupling_MHz": {"r²SCAN": 16.3, "LAK": 21.4, "HSE06": 12.5}, "principal_values_MHz": {"r²SCAN": [13.8, 14.2, 20.8], "LAK": [18.9, 19.4, 25.7], "HSE06": [9.9, 10.3, 17.3]}}, {"nucleus": "¹¹⁵In of atom 10", "neighbours": "O at 2.05, 2.12 and 2.15 Å; nearest metal Zn at 3.04 Å", "from_the_defect_Å": 3.51, "in_the_perfect_film": "O at 2.09, 2.09, 2.10, 2.15 and 2.22 Å; nearest metal Ga at 2.79 Å", "moved_from_there_Å": 2.07, "spin_in_s,_p_and_d": {"r²SCAN": "0.216 0.111 -0.007", "LAK": "0.219 0.106 -0.012", "HSE06": "0.247 0.106 -0.002"}, "isotropic_coupling_MHz": {"r²SCAN": 6874, "LAK": 6971, "HSE06": 7035}, "principal_values_MHz": {"r²SCAN": [6763, 6766, 7092], "LAK": [6859, 6862, 7192], "HSE06": [6920, 6925, 7261]}}, {"nucleus": "¹⁷O of atom 147", "neighbours_(and_how_many_O_each_metal_has)": "Ga at 1.82 Å (4 O), Zn at 1.98 Å (4 O), In at 2.15 Å (3 O)", "from_the_defect_Å": 3.28, "in_the_perfect_film": "Ga at 1.84 Å (4 O), Zn at 1.97 Å (4 O), In at 2.09 Å (5 O)", "moved_from_there_Å": 0.27, "spin_in_s,_p_and_d": {"r²SCAN": "0.007 0.074 0.000", "LAK": "0.007 0.074 0.000", "HSE06": "0.008 0.074 0.000"}, "isotropic_coupling_MHz": {"r²SCAN": -59.8, "LAK": -61.7, "HSE06": -62.1}, "principal_values_MHz": {"r²SCAN": [-45.0, -45.3, -89.1], "LAK": [-48.0, -48.3, -88.7], "HSE06": [-46.9, -47.2, -92.2]}}, {"nucleus": "¹⁷O of atom 94", "neighbours_(and_how_many_O_each_metal_has)": "Zn at 1.86 Å (4 O), Zn at 1.91 Å (4 O), In at 2.05 Å (3 O)", "from_the_defect_Å": 5.09, "in_the_perfect_film": "Zn at 1.90 Å (4 O), Zn at 1.97 Å (4 O), Zn at 2.13 Å (4 O), In at 2.15 Å (5 O)", "moved_from_there_Å": 0.41, "spin_in_s,_p_and_d": {"r²SCAN": "0.007 0.055 0.000", "LAK": "0.007 0.058 0.000", "HSE06": "0.007 0.054 0.000"}, "isotropic_coupling_MHz": {"r²SCAN": -57.9, "LAK": -59.2, "HSE06": -59.3}, "principal_values_MHz": {"r²SCAN": [-46.3, -46.9, -80.5], "LAK": [-48.5, -48.8, -80.3], "HSE06": [-47.9, -48.4, -81.7]}}, {"nucleus": "⁶⁷Zn of atom 68", "neighbours": "O at 1.91, 1.94, 2.02 and 2.12 Å; nearest metal Ga at 2.81 Å", "from_the_defect_Å": 6.9, "in_the_perfect_film": "O at 1.95, 1.95, 1.97 and 2.04 Å; nearest metal Ga at 2.72 Å", "moved_from_there_Å": 0.25, "spin_in_s,_p_and_d": {"r²SCAN": "0.004 0.004 0.004", "LAK": "0.004 0.004 0.004", "HSE06": "0.004 0.004 0.002"}, "isotropic_coupling_MHz": {"r²SCAN": 18.7, "LAK": 17.6, "HSE06": 17.3}, "principal_values_MHz": {"r²SCAN": [17.1, 18.1, 20.8], "LAK": [16.0, 16.9, 19.8], "HSE06": [16.0, 16.6, 19.2]}}, {"nucleus": "⁶⁹Ga of atom 46", "neighbours": "O at 1.79, 1.83, 1.89 and 1.94 Å; nearest metal Zn at 2.89 Å", "from_the_defect_Å": 6.19, "in_the_perfect_film": "O at 1.80, 1.86, 1.86 and 1.94 Å; nearest metal Zn at 2.96 Å", "moved_from_there_Å": 1.09, "spin_in_s,_p_and_d": {"r²SCAN": "0.005 0.004 0.001", "LAK": "0.005 0.004 0.001", "HSE06": "0.004 0.004 0.001"}, "isotropic_coupling_MHz": {"r²SCAN": 92.8, "LAK": 87.7, "HSE06": 82.1}, "principal_values_MHz": {"r²SCAN": [89.6, 90.4, 98.5], "LAK": [84.2, 85.0, 93.7], "HSE06": [78.9, 79.7, 87.5]}}, {"nucleus": "⁶⁹Ga of atom 38", "neighbours": "O at 1.89, 1.89 and 1.91 Å; H at 1.56 Å; nearest metal Ga at 2.78 Å", "from_the_defect_Å": 1.56, "in_the_perfect_film": "O at 1.80, 1.86, 1.89 and 1.90 Å; nearest metal Ga at 2.79 Å", "moved_from_there_Å": 0.17, "spin_in_s,_p_and_d": {"r²SCAN": "0.001 0.002 0.001", "LAK": "0.001 0.003 0.001", "HSE06": "0.001 0.002 0.001"}, "isotropic_coupling_MHz": {"r²SCAN": 16.4, "LAK": 20.7, "HSE06": 14.4}, "principal_values_MHz": {"r²SCAN": [14.1, 14.4, 20.6], "LAK": [17.7, 18.2, 26.1], "HSE06": [12.3, 12.9, 18.1]}}], "ESR_pattern's_standard_deviation_mT": {"whole": {"r²SCAN": 705.5, "LAK": 715.5, "HSE06": 722.1}, "without_the_nucleus_that_adds_most": {"r²SCAN": 4.6, "LAK": 4.2, "HSE06": 3.7}}, "run_times": ["r²SCAN single point with spin, and hyperfine couplings, in VASP (168 atoms): 2,151 s on 16 vCPUs (AMD EPYC).", "LAK single point with spin, and hyperfine couplings, in VASP (168 atoms): 2,228 s on 16 vCPUs (AMD EPYC).", "HSE06 single point with spin, and hyperfine couplings, in VASP (168 atoms): 3,502 s on 32 vCPUs (AMD EPYC)."]}